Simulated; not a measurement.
{"formula": "AgSc(CO3)2", "space_group": "C2/c", "property": "dielectric response", "method": {"name": "r²SCAN perturbation theory, at 0 K", "program": "dft", "known_error": "In our tests against measurements, in r²SCAN, electronic permittivities under 5, in transition metals' compounds, were typically 10% off (4 crystals), and static ones under 20 were 4% off (85, mostly measured at room temperature)."}, "notes": ["The indices and the reflectance, at normal incidence, hold well below the gap and above the vibrations, and the polarisability is by Clausius and Mossotti's relation. A single permittivity is a mean over directions, and the single index and the reflectance follow from the mean electronic permittivity. The principal indices are listed lowest first, and the birefringence is their spread.", "Tensors have x along a and y in the plane of a and b, and a Born tensor is that of the atom at its site's listed position, with a row for each direction of the field. An element's sites are numbered in the structure's order.", "The listed frequencies are harmonic, at Γ and transverse, with each degenerate set given once. Stability away from Γ wasn't calculated.", "The remaining notes are on the crystal's structure and ground state.", "r²SCAN puts Cu's and Ag's filled d levels too high, so such a compound's gap is typically 0.8 to 1.5 eV too narrow, and can close."], "caution": "The crystal's structure or ground state is in some doubt; see the notes after the results.", "structure": {"cell": {"a": 9.02, "b": 8.055, "c": 6.825, "beta": 117.05}, "sites": [["Ag", "4e", 0, 0.0725, 0.25], ["Sc", "4e", 0, 0.5793, 0.25], ["C", "8f", 0.2346, 0.357, 0.2672], ["O", "8f", 0.0846, 0.3755, 0.1069], ["O", "8f", 0.1589, 0.2325, 0.7514], ["O", "8f", 0.2388, 0.0584, 0.5602]], "relaxed_in": "r²SCAN", "starting_structure": "a calculated one from the Alexandria database"}, "values": {"static_permittivity": 10.5, "electronic_permittivity": 3.52, "ionic_permittivity": 6.94, "refractive_index": 1.88, "principal_refractive_indices": [1.831, 1.835, 1.956], "birefringence": 0.125, "reflectance_below_the_gap": 0.093, "electronic_polarisability_Å3_per_formula_unit": 12.0, "static_permittivity_tensor": [[11.8, 0, -0.02], [0, 10.9, 0], [-0.02, 0, 8.7]], "electronic_permittivity_tensor": [[3.69, 0, 0.21], [0, 3.35, 0], [0.21, 0, 3.51]], "born_charges_e": [{"site": "Ag", "mean": 1.28, "tensor": [[1.14, 0, 0.14], [0, 1.25, 0], [0.29, 0, 1.46]]}, {"site": "Sc", "mean": 4.3, "tensor": [[4.65, 0, 0.18], [0, 4.51, 0], [-0.24, 0, 3.75]]}, {"site": "C", "mean": 2.48, "tensor": [[2.95, -1.24, 0.58], [-1.46, 1.81, 0.62], [0.46, 0.68, 2.68]]}, {"site": "O1", "mean": -1.83, "tensor": [[-1.84, 0.43, -0.67], [0.43, -1.29, 0.05], [-0.53, 0.11, -2.37]]}, {"site": "O2", "mean": -1.9, "tensor": [[-2.65, 1.38, 0.07], [1.47, -2.12, -0.16], [0.06, -0.09, -0.92]]}, {"site": "O3", "mean": -1.55, "tensor": [[-1.36, 0.42, -0.14], [0.54, -1.28, -0.43], [-0.02, -0.52, -2.0]]}], "infrared_active_frequencies_cm-1": [65, 67, 123, 132, 146, 168, 176, 211, 226, 228, 261, 287, 296, 331, 333, 655, 660, 773, 786, 802, 803, 1116, 1117, 1347, 1386, 1539, 1567], "permittivity_that_each_adds": [0.26, 0.32, 0.6, 0.01, 0.59, 0.18, 0.18, 0.29, 0.66, 0.06, 0.28, 1.38, 0.3, 0.68, 0.57, 0.01, 0.0, 0.0, 0.01, 0.03, 0.02, 0.0, 0.01, 0.24, 0.0, 0.15, 0.1], "other_optical_frequencies_cm-1": [47, 57, 78, 100, 130, 153, 174, 194, 194, 198, 212, 224, 236, 260, 302, 330, 338, 344, 669, 676, 774, 777, 804, 806, 1122, 1130, 1379, 1413, 1531, 1555], "highest_polar_longitudinal_frequency_cm-1": 1641}, "ground_state": {"method": "r²SCAN", "program": "dft", "energy_above_hull_meV_per_atom": 34, "magnetic_order": "none"}, "notes_on_the_results": {"notes": ["Of the 6.94 that the ions add to the mean permittivity, 1.38 comes from the vibration at 287 cm⁻¹ (kinetic energy 57% O and 27% Sc), 0.68 from that at 331 cm⁻¹ (63% O and 31% Sc) and 0.66 from that at 226 cm⁻¹ (54% Sc and 37% O). The lowest vibration that adds 0.1 or more is at 65 cm⁻¹ (51% Ag, 29% O and 16% Sc), and adds 0.26. The polar vibrations' mean frequency, weighted by what each adds and taken over inverse squares, is 161 cm⁻¹.", "The lowest optical vibration's kinetic energy is 80% Ag and 17% O, and the highest one's 71% C and 29% O.", "The structure's symmetry forbids piezoelectricity.", "The remaining notes are on the crystal's structure and ground state.", "The crystal lies 34 meV per atom above another structure of this formula, one from our own calculations in space group R-3."]}, "run_times": {"this_property": ["r²SCAN DFPT Γ-point phonons, permittivity and Born charges with their ground state (20 atoms, 45 k-points, further k-points of its own for the field's response): 35 s on 16 vCPUs (AMD EPYC)."]}}